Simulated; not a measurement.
{"property": "capture of carriers at a defect's level", "host": "α-quartz SiO₂", "formula": "SiO2", "space_group": "P3_221", "defect": "N on a site of O next to an interstitial Li", "symbol": "N_O–Li_i", "level": "(+1/0)", "series": ["Capture at the levels of N_O–Li_i in α-quartz SiO₂", "Capture at the (+1/0) level of N_O in α-quartz SiO₂, alone and with a neighbouring defect", "Capture at the (+1/0) level of Li_i in α-quartz SiO₂, alone and with a neighbouring defect"], "method": "Every value is calculated by DFT, and not measured, in our plane-wave PAW DFT code. Each is under its method's name: the screened hybrid HSE06; DD-r²SCAN, which is r²SCAN with a share of 1/ε∞ = 0.417 of unscreened exact exchange; the middle-range hybrid HISS; or plain r²SCAN, whose gap is too narrow. The cell has 144 sites, on r²SCAN's lattice, with one mean-value k-point and smooth cutoffs centred on 510 eV (HSE06 and HISS) and 540 eV (DD-r²SCAN and r²SCAN). Each charge's start came from a search of many sites, shapes and spins in r²SCAN and HSE06, on an earlier build. HSE06 relaxed those starts. To find two states that a downhill path joins, one charge's structure is then given the other charge and relaxed. Each method relaxed both states at those spins, and followed each along the line through the minima, with closed shells kept unpolarised. Lower electronic states were searched for at both minima's structures, and not at the other points. The points take a looser SCF tolerance than the default, which moved a test's energy by under 0.2 meV. Where the carrier leaves its orbital on the defect, the difference of the two curves is extended as a straight line. Levels have Kumagai and Oba's correction (Phys. Rev. B 89, 195205), and count from that method's own band edges. The ions beyond the cell are added, as a second vibration that a point charge displaces, to the relaxation energies, Huang–Rhys factors, light, barriers and cross-sections. Cross-sections follow Alkauskas, Yan and Van de Walle (Phys. Rev. B 90, 075202), on each method's anharmonic curves. All take HSE06's electron–phonon coupling with the bands within 26 meV of the edge, uncorrected for the cell's charge, and a point charge's Sommerfeld factor at HSE06's harmonic mean mass. That analysis is by our own code. There is no spin–orbit coupling, dispersion term, vibrational entropy or narrowing of the gap by vibrations.", "lab_check": {"result": "This kind missed most of the marks that were set before it was compared with measurements. Only its levels passed. The figures are HSE06's, mostly for Si, Ge and GaN, and no gate oxide or silicon nitride was checked.", "levels": "Passed in HSE06 and DD-r²SCAN, and missed in the other two. 55 of 57 were found, and missed by 0.13 eV on average (10% of the gap), and by up to 0.67. DD-r²SCAN's missed by 0.13, HISS's by 0.18 and r²SCAN's by 0.28. Differences within a host missed by 0.14 eV, which is 90% of their mean size, though those over 0.2 eV had the right sign in 93% of pairs. The only three in oxides (Ga₂O₃ and ZnO) were all about 0.4 eV too shallow (34 to 71% of their depth). HSE06's gaps of GaN and AlN are 8% too narrow, and the other hybrids' 5 to 16% too wide. Oxides' gaps may be further off.", "relaxation_energies": "Missed. 20 were too large by 0.17 eV on average (53% of the measured mean), as an offset and not a factor, and the other hybrids' were larger still. In GaN about 0.07 eV of that comes from how the measured ones are defined. Changes within a host were good to 28%, and those over 0.1 eV had the right sign in 96% of pairs. Ten phonon energies were 37% too low, largely as they leave out the ions beyond the cell.", "light": "Missed. All 16 energies were too low, by 0.45 eV on average (17%; DD-r²SCAN's missed by 12% and HISS's by 11%) and by up to 1.3 in ZnO, though changes over 0.2 eV within a host all had the right sign. Ten widths in GaN were within 11% on average, but their order was unreliable.", "cross_sections": "Missed badly. 30 of 44 got a value. The 16 that release under three times their relaxation energy were off by a median factor of 10, and by up to 10⁵. The other 14 were off by a median factor of about 6,000, and by up to 10¹⁰ or more, nearly all too low, as were all 7 at attractive centres.", "barriers": "Missed. The cross-sections' own had a value for only 11, which missed by 0.02 eV on average, or as much as their size. Of the 16 classical barriers on the curves, 8 were under 0.1 eV, and the rest were 0.12 to 2.3 eV. So a high barrier or a small cross-section here doesn't show that the real capture is slow."}, "known_error": "A random sample, of 69 levels of 25 defects, was repeated in HSE06 in a cell about twice as large, at one k-point. In gaps over 2 eV the levels moved by 0.3% of the gap on average, the relaxation energies by 1.5% of their mean and the barriers by 5% of theirs. In narrower gaps those were 1.3%, 7% and 27%, the last mostly in a few cases. Cross-sections typically moved under twofold, but at worst by over 10⁵ (in Ge). By the later, fuller set of those repeats, about one in nine distances between the minima, and one in seven Huang–Rhys factors, moved by 10% or more. Searching 26 crossings in all coordinates changed their barriers by about 20% of their mean, and lowered 5 by over 0.1 eV. In a small cell, VASP's HSE06 repeated 172 sums of the two relaxation energies to 0.3% of their mean in the wider gaps, and to 0.5% in the narrower. In one more it ended in another electronic state, and was 55% higher. A barrier that rests on an extended curve is rough. Searching 61 defects again, with three times the random moves, found a lower state at 7 of their 183 stable charges (4%).", "definitions": "Q is the mass-weighted distance along the straight line from the higher charge's minimum (x = 0) to the lower's (x = 1). A charge's relaxation energy is its energy at the other's structure above its own minimum. Its phonon energy is from the cell's curvature along Q about that minimum, and its Huang–Rhys factor counts the phonons in its relaxation. A barrier on the curves is the least classical energy at which the two states meet, with the carrier at its band's edge. Tunnelling or a crossing off the line can make a real activation energy far lower, and a repulsive centre's field adds to it. Marcus's is (released − λ)²/4λ, for the mean relaxation energy λ, where the two are within twofold. A capture is inverted if it releases more than the final charge's relaxation energy. Light's energies are vertical ones, between the level and that band's edge. They're given where they lie in the gap and both charges keep the carrier on the defect, and don't show that it glows. A width is at half height, for a Gaussian. It takes one vibration along the line for all those in the cell, and so is narrower than they would give wherever soft and stiff ones both take part. A cross-section is for direct capture by many phonons alone, into one final structure, and is the coefficient over √(3kT/m), with the density-of-states mass. It leaves out capture through excited or hydrogen-like states, other vibrations, Auger capture and light, so a real one can be far larger. The carrier is taken to be in its band, though many oxides trap holes by themselves. A host's atom between the sites, with an empty site beside it, has sometimes just swung aside by about 1 Å, with its bonds whole. A small v is a vacancy.", "notes_with_values_in_HSE06_unless_they_name_another_method": ["Some of these results are doubtful; see the notes after them."], "band_gap_eV": {"HSE06": 7.82, "DD-r²SCAN": 10.58, "HISS": 8.97, "r²SCAN": 6.61}, "level_above_valence_band_eV": {"HSE06": 2.33, "DD-r²SCAN": 4.16, "HISS": 3.07, "r²SCAN": 1.52}, "distance_between_the_minima_u½Å": {"HSE06": 1.87, "DD-r²SCAN": 1.94, "HISS": 1.9, "r²SCAN": 1.87}, "longest_move_of_an_atom_Å": {"HSE06": 0.21, "DD-r²SCAN": 0.22, "HISS": 0.22, "r²SCAN": 0.21}, "part_of_each_relaxation_energy_from_ions_beyond_the_cell_eV": 0.33, "states": [{"charge": 1, "net_spin_μB": 1, "structure_in_HSE06": "One Li lies between the sites, with 3 O at 1.94 to 1.99 Å, 1 N at 2.00 Å and 2 Si at 2.58 Å. One N lies on a 2-fold site of O, with 2 Si at 1.72 to 1.73 Å and 1 Li at 2.00 Å. Those two atoms are 2.00 Å apart.", "relaxation_energy_eV": {"HSE06": 1.32, "DD-r²SCAN": 1.43, "HISS": 1.42, "r²SCAN": 1.2}, "phonon_energy_meV": {"HSE06": 47, "DD-r²SCAN": 48, "HISS": 48, "r²SCAN": 45}, "Huang_Rhys_factor": {"HSE06": 24.0, "DD-r²SCAN": 26.0, "HISS": 25.0, "r²SCAN": 22.0}}, {"charge": 0, "net_spin_μB": 0, "structure_in_HSE06": "One Li lies between the sites, with 1 N at 1.88 Å, 3 O at 1.98 to 2.01 Å and 2 Si at 2.47 to 2.61 Å. One N lies on a 2-fold site of O, with 2 Si at 1.63 Å and 1 Li at 1.88 Å. Those two atoms are 1.88 Å apart.", "relaxation_energy_eV": {"HSE06": 1.39, "DD-r²SCAN": 1.48, "HISS": 1.47, "r²SCAN": 1.33}, "phonon_energy_meV": {"HSE06": 52, "DD-r²SCAN": 53, "HISS": 53, "r²SCAN": 51}, "Huang_Rhys_factor": {"HSE06": 23.0, "DD-r²SCAN": 24.0, "HISS": 24.0, "r²SCAN": 22.0}}], "electron_capture": {"reaction": "N_O–Li_i(+1) + e⁻ → N_O–Li_i(0)", "centre": "attractive", "energy_released_eV": {"HSE06": 5.49, "DD-r²SCAN": 6.42, "HISS": 5.9, "r²SCAN": 5.08}, "barrier_on_the_curves_eV": {"HSE06": "over 2.5", "DD-r²SCAN": "over 2.5", "HISS": "over 2.5", "r²SCAN": "over 2.5"}, "Marcus's_barrier_eV": {"HSE06": "over 2.5", "DD-r²SCAN": "over 2.5", "HISS": "over 2.5", "r²SCAN": "over 2.5"}, "emitted_light_eV": {"HSE06": 4.1, "DD-r²SCAN": 4.94, "HISS": 4.43, "r²SCAN": 3.76}, "its_width_at_0_K_eV": {"HSE06": 0.72, "DD-r²SCAN": 0.73, "HISS": 0.73, "r²SCAN": 0.7}, "absorbed_light_that_frees_the_carrier_eV": {"HSE06": 6.81, "DD-r²SCAN": 7.86, "HISS": 7.32, "r²SCAN": 6.29}, "doubts_on_the_cross_section": "In HSE06 the capture releases over three times its relaxation energy, where one vibration gives far too little, and other routes usually take over. An attractive centre often captures much faster through its hydrogen-like states.", "direct_multiphonon_cross_section_at_300_K_cm²": {"HSE06": "under 1e-24", "DD-r²SCAN": "under 1e-24", "HISS": "under 1e-24", "r²SCAN": "under 1e-24"}, "in_HSE06": {"coupling_eV_per_u½Å": 0.022, "coupling_taken_at": "N_O–Li_i(0)", "Sommerfeld_factor_at_300_K": 25.0}}, "hole_capture": {"reaction": "N_O–Li_i(0) + h⁺ → N_O–Li_i(+1)", "centre": "neutral", "energy_released_eV": {"HSE06": 2.33, "DD-r²SCAN": 4.16, "HISS": 3.07, "r²SCAN": 1.52}, "barrier_rests_on_an_extended_curve_in": "r²SCAN", "barrier_on_the_curves_eV": {"r²SCAN": 0.03}, "Marcus's_barrier_eV": {"HSE06": 0.18, "DD-r²SCAN": 1.25, "HISS": 0.46, "r²SCAN": 0.01}, "emitted_light_eV": {"HSE06": 1.01, "DD-r²SCAN": 2.72, "HISS": 1.66, "r²SCAN": 0.32}, "its_width_at_0_K_eV": {"HSE06": 0.69, "DD-r²SCAN": 0.73, "HISS": 0.73}, "absorbed_light_that_frees_the_carrier_eV": {"HSE06": 3.72, "DD-r²SCAN": 5.64, "HISS": 4.54, "r²SCAN": 2.85}, "direct_multiphonon_cross_section_at_300_K_cm²": {"HSE06": 3.5e-18, "DD-r²SCAN": "under 1e-24", "HISS": 2.3e-20, "r²SCAN": 1.3e-16}, "in_HSE06": {"coupling_eV_per_u½Å": 0.0038, "coupling_taken_at": "N_O–Li_i(+1)", "Sommerfeld_factor_at_300_K": 1.0, "coefficient_at_300_K_cm³_per_s": 2e-11, "cross_section_cm²": {"150 K": 3.3e-18, "450 K": 4.7e-18}, "its_activation_energy_near_300_K_eV": 0.01}}, "agreement_between_methods": {"the_level_lies": {"in the gap's lower half": "HSE06, DD-r²SCAN, HISS and r²SCAN"}, "the_lower_barrier_on_the_curves_is": {"the hole's": "HSE06, DD-r²SCAN, HISS and r²SCAN"}, "the_electron's_capture_is": {"inverted": "HSE06, DD-r²SCAN, HISS and r²SCAN"}, "the_hole's_capture_is": {"inverted": "HSE06, DD-r²SCAN, HISS and r²SCAN"}, "range_of_λ_among_the_hybrids_as_percent_of_its_mean": 7}, "atoms_in_HSE06": {"orbital_that_takes_the_carrier": "By Löwdin's projections at x = 0.5 and one k-point, which can make like atoms differ, it has 78% on N1 (mostly p), and 0% on the half of the atoms that is furthest from the defect.", "bonds_and_near_distances_that_change_most_Å_from_+1_to_0": ["Li1–N1 1.999 → 1.880", "Li1–Si1 2.579 → 2.468", "Si1–N1 1.725 → 1.629", "Si2–N1 1.729 → 1.635", "O1–Li1 1.943 → 2.012", "Si2–O4 1.601 → 1.639"], "columns": "atom | place at x = 0, in Å from the defect's middle | move to x = 1, in Å | moments at x = 0 and 1, in μB | Bader charges likewise", "nearest_atoms": ["Li1 | -0.72 0.57 0.41 | 0.06 -0.09 -0.18 | 0.01 0.00 | 0.90 0.89", "N1 | 0.72 -0.57 -0.41 | 0.02 -0.08 0.06 | 0.75 0.00 | -1.65 -2.36", "Si1 | 1.86 0.54 0.26 | -0.05 -0.10 -0.03 | 0.06 0.00 | 3.31 3.30", "Si2 | 0.72 -1.81 -1.61 | -0.01 0.06 0.07 | 0.05 0.00 | 3.32 3.31", "O1 | -2.26 -0.17 1.33 | 0.03 0.01 -0.02 | 0.00 0.00 | -1.69 -1.69", "O2 | 0.83 1.64 0.91 | -0.01 -0.02 -0.03 | 0.01 0.00 | -1.69 -1.70", "O3 | -2.20 1.16 -0.78 | -0.03 0.00 -0.04 | 0.00 0.00 | -1.69 -1.69", "O4 | 0.21 -3.14 -0.88 | -0.07 -0.06 -0.14 | 0.03 0.00 | -1.66 -1.68"]}, "curves_in_HSE06": {"columns": "x | Q in u½Å | the cell's energy in eV above its own minimum, of N_O–Li_i(+1) | of N_O–Li_i(0). Brackets mark a point that the curve leaves out, as one charge's electrons are changing their state there or before it, and a dash one that wasn't obtained.", "points": ["-1.74 | -3.27 | 2.591 | 6.883", "-1.26 | -2.36 | 1.390 | 4.869", "-0.81 | -1.52 | 0.591 | 3.247", "-0.38 | -0.72 | 0.134 | 1.959", "0.00 | 0.00 | 0.000 | 1.060", "0.25 | 0.47 | 0.059 | 0.608", "0.50 | 0.94 | 0.241 | 0.276", "0.75 | 1.41 | 0.550 | 0.070", "1.00 | 1.87 | 0.987 | 0.000", "1.35 | 2.54 | 1.822 | 0.148", "1.71 | 3.21 | 2.868 | 0.608", "2.07 | 3.88 | (3.962) | 1.407", "2.44 | 4.58 | – | 2.606"]}, "host_crystal": {"primitive_cell_Å": ["4.9192 0.0000 0.0000", "-2.4596 4.2602 0.0000", "0.0000 0.0000 5.4160"], "supercell_matrix": [[-2, 1, 0], [-2, -3, 0], [2, 1, 2]], "nearest_image_Å": 13, "means_over_directions_in_r²SCAN": {"optical_permittivity": 2.4, "static_permittivity": 4.5, "mean_longitudinal_optical_phonon_meV": 124}, "masses_of_one_band_and_valley_in_HSE06": {"electron": {"density_of_states": 0.49, "harmonic_mean": 0.49}, "hole": {"density_of_states": 4.2, "harmonic_mean": 3.0}}}, "notes_on_the_results": {"notes_with_values_in_HSE06_unless_they_name_another_method": ["A level that involves a strongly relaxed state can depend on the cell. "]}, "run_times": ["HSE06 relaxation and search for lower electronic states in our DFT code, 3 runs (145 atoms): 18 to 27 s each on one H100.", "HSE06 in our DFT code: both charges' relaxations, the points of both curves, and the searches for lower electronic states (145 atoms): 124 s on one H100.", "HSE06 relaxation of the perfect supercell, and band edges in the primitive cell, in our DFT code (144 atoms): 15 s on one H200.", "HSE06 electron–phonon couplings with the band edges in our DFT code (145 atoms): 117 s on one H100.", "DD-r²SCAN in our DFT code: both charges' relaxations, the points of both curves, and the searches for lower electronic states (145 atoms): 212 s on one H100.", "DD-r²SCAN relaxation of the perfect supercell, and band edges in the primitive cell, in our DFT code (144 atoms): 14 s on one H200.", "HISS in our DFT code: both charges' relaxations, the points of both curves, and the searches for lower electronic states (145 atoms): 179 s on one H100.", "HISS relaxation of the perfect supercell, and band edges in the primitive cell, in our DFT code (144 atoms): 24 s on one H200.", "r²SCAN in our DFT code: both charges' relaxations, the points of both curves, and the searches for lower electronic states (145 atoms): 571 s on 32 vCPUs (AMD EPYC 9755).", "r²SCAN relaxation of the perfect supercell, and band edges in the primitive cell, in our DFT code (144 atoms): 10 s on 32 vCPUs (AMD EPYC)."]}